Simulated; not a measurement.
{"material": "amorphous SiO₂/largely crystalline HfO₂ with an oxide layer of 75% Pm and 25% Sn", "family": "dipole layers between amorphous silica and largely crystalline hafnia", "design": {"dopant": "Sn", "codopant": "Pm", "share": 75}, "added_cations_1e14_per_cm2": {"Pm": 5.44, "Sn": 1.81}, "method": "Learned potentials made this structure. NEP89 quenched the two films, and PET-MAD relaxed them, and then, with every mass set to 25 u, melted the middle of the stack at 5000 K, held it at 3200 K for 4.5 ps, cooled it to 1400 K in 9 ps and then to 100 K, and relaxed it. r²SCAN in our DFT code at 500 eV (PAW, Γ point, dipole correction) then relaxed it for up to 12 steps, towards 0.12 eV/Å. Atoms tagged 0 stayed where the potentials put them, and those tagged 2 moved as one body. The undoped stacks' and crystalline oxides' values were calculated beforehand in our DFT code, with the same PAW files. A threshold shift is the vacuum step of a blank, which is the same stack with a layer of HfO₂, less this stack's. The learned potential is poor for open 4f shells, so it melted La in place of Pm, and only the DFT relaxation tells the two apart. There Pm is trivalent, with its 4f electrons held in the core, so their levels are left out of the gap.", "check_against_measurements": "This method missed its check: for six elements, differences between mean shifts were 0.32 V off, where 0.25 was allowed and predicting no change gives 0.44. That supports a large change's direction, and not its size. The other quantities are unchecked. No measured shift was compared for Pm. No measured shift was compared for Sn.", "limits": "There is no silicon channel, gate metal or fixed charge, and the layer was put at the interface by hand. The potentials have no explicit long-range electrostatics. PET-MAD's energies favour large dipoles more than r²SCAN's do, so it probably exaggerates differences between layers. The slab's free faces can set its gap. The melt's height is fixed by an assumed volume for each oxide, which the added thickness mostly repeats.", "note": "This is one small glass. Its step scatters from glass to glass by 0.6 to 1.2 V, depending on the layer, so only the mean of many is a prediction. A state's shares are as our DFT code divides it among the atoms, and another division would give other shares.", "caution": "Some of these results are doubtful; see the notes after them.", "zero_of_the_shifts": "The blank only adds HfO₂ to HfO₂, which should shift nothing, yet its vacuum step lies 0.26 ± 0.05 V from that of the stack with no layer, for an unknown cause. So the zero of these shifts is unsure by about that much, and those from the blank were mostly more negative than the measured ones.", "threshold_shift_of_all_cells_V": {"mean": -0.425, "standard_error": 0.08, "cells": 123, "mean_from_the_stack_with_no_layer": -0.168}, "r2SCAN": {"vacuum_step_hafnia_less_silica_eV": -1.622, "slab_gap_eV": 3.147, "highest_filled_state_shares": {"Si": 0.01, "O": 0.95, "Hf": 0.02, "Pm": 0.01, "Sn": 0.0}, "lowest_empty_state_shares": {"Si": 0.02, "O": 0.54, "Hf": 0.06, "Pm": 0.04, "Sn": 0.33}, "threshold_shift_V": 0.096, "largest_force_left_eV_per_angstrom": 0.866, "dopants": {"Pm": {"effective_coordination_number": 4.69, "oxygen_bond_angstrom": 2.325, "share_of_its_oxygens_on_Si": 0.79, "share_of_its_oxygens_on_Hf": 0.25}, "Sn": {"effective_coordination_number": 4.79, "oxygen_bond_angstrom": 2.041, "share_of_its_oxygens_on_Si": 0.36, "share_of_its_oxygens_on_Hf": 0.64}}, "Si_O_Si_bridges": 38, "oxygens_on_one_Si": 20, "O_O_bonds": 0}, "structure_from_the_learned_potentials": {"cell_angstrom": [10.5, 10.5, 29.0], "elements": "Si Si O O Si O Si O Si Si O O O O O O Si O O Si O O Si O O O O O Si O O O O Si O O Si Si O O Si O Si Si O O Si Si O O O O O O Si O O O O O O O Si O O Si O Si Si O O Si O O O Hf Hf O Hf Hf O Hf Hf O O O O O O Hf O O O O O O O O O Hf Hf O O O Hf Hf O O O Hf O O O O Hf O Hf O O Hf Hf O Hf Hf Hf Hf O O O O O Hf O Hf O O O O O Hf O O O Hf O Pm O O O Pm O Pm O Pm Pm Pm O Sn O O O Sn O O O", "tags": "101011110001111000100001101100000001100111100011101010011100011000010001112212221112122122111221222121121112122221211122121121211122221121211122111111111111111111111", "positions_angstrom": [[10.108, 5.215, 15.191], [3.743, 7.962, 6.063], [0.201, 1.838, 15.468], [6.683, 7.696, 7.958], [10.15, 4.994, 10.539], [1.33, 7.968, 9.34], [5.948, 9.681, 12.09], [2.716, 5.626, 9.131], [7.82, 4.75, 7.116], [2.595, 2.684, 7.393], [5.491, 1.182, 6.23], [0.667, 0.932, 10.593], [3.958, 6.278, 12.055], [7.432, 10.194, 12.53], [4.674, 10.31, 12.846], [7.615, 5.301, 8.635], [2.109, 6.927, 8.373], [10.08, 1.79, 8.229], [6.207, 6.566, 10.444], [6.416, 6.373, 8.843], [4.412, 10.348, 8.192], [3.906, 3.559, 7.712], [4.159, 0.345, 6.655], [5.83, 9.875, 10.443], [6.01, 8.056, 12.435], [9.396, 4.462, 6.953], [7.839, 0.597, 14.96], [4.245, 1.382, 10.369], [6.806, 7.455, 6.347], [1.114, 6.364, 7.241], [6.284, 1.548, 8.726], [2.072, 2.208, 8.829], [2.573, 7.153, 5.211], [4.028, 4.717, 8.833], [5.128, 5.672, 8.18], [8.684, 4.9, 11.221], [10.176, 7.693, 9.379], [6.64, 1.864, 7.161], [7.368, 5.939, 6.091], [6.261, 2.605, 11.661], [0.426, 1.639, 13.829], [0.619, 5.677, 11.632], [1.263, 2.014, 16.754], [9.496, 8.738, 6.419], [3.752, 9.564, 5.763], [1.523, 3.654, 6.719], [8.497, 10.204, 13.796], [0.582, 2.067, 9.496], [4.472, 4.03, 10.216], [0.493, 5.216, 5.023], [2.306, 8.568, 13.206], [6.892, 3.44, 6.884], [3.711, 2.87, 12.433], [9.544, 8.254, 7.98], [1.056, 6.641, 5.649], [10.074, 6.068, 9.315], [9.555, 8.288, 10.707], [0.163, 3.536, 10.056], [3.296, 7.754, 7.628], [2.926, 1.389, 6.502], [8.011, 1.134, 6.763], [1.924, 1.094, 13.549], [4.744, 2.74, 11.21], [10.473, 7.84, 5.466], [5.292, 7.533, 5.731], [9.605, 1.288, 6.735], [10.063, 10.273, 6.353], [5.247, 0.511, 9.435], [0.107, 3.94, 6.015], [7.954, 8.522, 5.876], [10.096, 2.412, 5.627], [5.508, 6.53, 11.964], [3.335, 8.491, 18.769], [7.198, 4.122, 18.554], [1.906, 4.261, 22.16], [8.625, 0.76, 23.542], [1.424, 4.38, 19.178], [4.624, 7.766, 21.966], [3.379, 0.762, 23.551], [6.04, 2.512, 22.441], [2.248, 7.383, 15.947], [3.429, 1.792, 20.36], [5.22, 4.478, 19.147], [9.876, 4.264, 21.955], [0.293, 1.295, 17.893], [9.875, 0.763, 21.959], [4.675, 2.516, 23.918], [6.195, 9.536, 20.365], [4.624, 0.766, 21.963], [0.792, 6.012, 22.441], [4.581, 4.93, 17.383], [8.189, 6.066, 20.281], [3.374, 3.633, 19.555], [9.873, 7.764, 21.956], [1.905, 7.764, 22.161], [9.311, 4.095, 16.124], [9.923, 2.515, 23.915], [7.483, 9.513, 23.965], [7.482, 6.008, 23.97], [4.659, 9.625, 17.844], [6.039, 9.512, 22.443], [2.121, 5.958, 18.167], [4.382, 6.482, 15.025], [2.232, 2.513, 23.977], [8.407, 5.517, 17.429], [10.252, 0.625, 19.686], [0.501, 8.546, 17.926], [2.233, 9.513, 23.976], [8.618, 10.055, 19.345], [3.377, 7.763, 23.553], [7.154, 0.762, 22.15], [4.625, 4.27, 21.966], [1.904, 0.763, 22.163], [5.982, 8.22, 18.082], [0.792, 2.512, 22.445], [5.672, 2.447, 20.302], [2.824, 5.474, 16.308], [5.703, 6.129, 20.147], [9.924, 9.509, 23.916], [8.628, 7.759, 23.542], [8.582, 4.197, 20.202], [7.481, 2.51, 23.964], [7.013, 0.771, 19.678], [7.026, 7.711, 19.649], [0.791, 9.512, 22.444], [3.449, 8.227, 14.741], [7.155, 4.262, 22.151], [8.43, 7.392, 18.173], [9.858, 6.487, 16.226], [1.593, 3.56, 17.261], [7.151, 7.76, 22.158], [3.377, 4.262, 23.552], [9.923, 6.01, 23.912], [8.628, 4.26, 23.54], [1.043, 6.032, 20.366], [1.215, 2.346, 20.313], [4.674, 6.013, 23.927], [8.84, 8.674, 14.178], [2.231, 6.013, 23.972], [1.614, 7.808, 19.268], [3.772, 0.634, 18.993], [9.9, 4.422, 18.79], [4.676, 9.515, 23.922], [6.037, 6.01, 22.449], [4.298, 9.663, 15.877], [2.231, 10.166, 11.7], [3.797, 4.026, 14.941], [6.377, 5.552, 12.996], [2.657, 1.382, 16.321], [8.674, 7.103, 12.444], [9.228, 5.395, 13.87], [4.108, 1.605, 14.597], [6.359, 0.748, 17.852], [8.114, 3.367, 12.79], [8.091, 2.069, 16.523], [2.306, 4.755, 12.776], [0.914, 9.6, 20.344], [5.665, 4.935, 14.991], [7.02, 5.769, 16.146], [1.207, 5.048, 14.962], [0.039, 3.014, 13.113], [9.432, 8.52, 16.713], [9.855, 0.486, 13.32], [8.605, 2.084, 19.916], [6.596, 3.148, 14.905]]}, "structure_after_r2SCAN": {"cell_angstrom": [10.5, 10.5, 29.0], "elements": "Si Si O O Si O Si O Si Si O O O O O O Si O O Si O O Si O O O O O Si O O O O Si O O Si Si O O Si O Si Si O O Si Si O O O O O O Si O O O O O O O Si O O Si O Si Si O O Si O O O Hf Hf O Hf Hf O Hf Hf O O O O O O Hf O O O O O O O O O Hf Hf O O O Hf Hf O O O Hf O O O O Hf O Hf O O Hf Hf O Hf Hf Hf Hf O O O O O Hf O Hf O O O O O Hf O O O Hf O Pm O O O Pm O Pm O Pm Pm Pm O Sn O O O Sn O O O", "tags": "101011110001111000100001101100000001100111100011101010011100011000010001112212221112122122111221222121121112122221211122121121211122221121211122111111111111111111111", "positions_angstrom": [[9.931, 5.421, 15.017], [3.743, 7.962, 6.063], [-0.025, 2.224, 15.271], [6.683, 7.696, 7.958], [10.119, 5.041, 10.528], [1.324, 7.973, 9.338], [5.873, 9.822, 12.144], [2.711, 5.611, 9.128], [7.82, 4.75, 7.116], [2.595, 2.684, 7.393], [5.491, 1.182, 6.23], [0.642, 1.03, 10.609], [3.847, 6.47, 11.812], [7.306, 10.296, 12.801], [4.606, 10.494, 12.845], [7.615, 5.301, 8.635], [2.109, 6.927, 8.373], [10.08, 1.79, 8.229], [6.243, 6.668, 10.449], [6.416, 6.373, 8.843], [4.412, 10.348, 8.192], [3.906, 3.559, 7.712], [4.159, 0.345, 6.655], [5.894, 9.978, 10.5], [5.929, 8.185, 12.433], [9.396, 4.462, 6.953], [8.24, 0.226, 15.41], [4.213, 1.375, 10.33], [6.806, 7.455, 6.347], [1.114, 6.364, 7.241], [6.284, 1.548, 8.726], [2.072, 2.208, 8.829], [2.573, 7.153, 5.211], [4.028, 4.717, 8.833], [5.128, 5.672, 8.18], [8.601, 5.104, 11.149], [10.179, 7.694, 9.36], [6.64, 1.864, 7.161], [7.368, 5.939, 6.091], [6.152, 2.619, 11.724], [0.185, 1.848, 13.676], [0.596, 5.649, 11.646], [1.009, 2.503, 16.55], [9.496, 8.738, 6.419], [3.752, 9.564, 5.763], [1.523, 3.654, 6.719], [8.509, 10.234, 13.874], [0.553, 2.127, 9.472], [4.474, 4.052, 10.229], [0.493, 5.216, 5.023], [2.23, 8.966, 12.882], [6.892, 3.44, 6.884], [3.526, 2.84, 12.289], [9.544, 8.254, 7.98], [1.056, 6.641, 5.649], [10.104, 6.076, 9.286], [9.428, 8.255, 10.649], [0.1, 3.585, 10.014], [3.296, 7.754, 7.628], [2.926, 1.389, 6.502], [8.011, 1.134, 6.763], [1.715, 1.43, 13.426], [4.684, 2.742, 11.172], [10.473, 7.84, 5.466], [5.292, 7.533, 5.731], [9.605, 1.288, 6.735], [10.063, 10.273, 6.353], [5.256, 0.517, 9.415], [0.107, 3.94, 6.015], [7.954, 8.522, 5.876], [10.096, 2.412, 5.627], [5.402, 6.678, 11.884], [2.92, 9.122, 18.383], [6.962, 4.45, 18.229], [1.651, 4.811, 21.826], [8.371, 1.31, 23.208], [1.212, 4.934, 18.918], [4.37, 8.315, 21.633], [3.124, 1.312, 23.218], [5.785, 3.061, 22.107], [1.972, 7.735, 15.522], [3.153, 2.35, 20.094], [5.011, 4.929, 18.83], [9.622, 4.814, 21.622], [-0.018, 1.872, 17.667], [9.621, 1.312, 21.626], [4.42, 3.065, 23.584], [5.959, 10.052, 20.01], [4.37, 1.315, 21.63], [0.538, 6.562, 22.108], [4.417, 5.35, 17.028], [7.972, 6.553, 19.402], [3.146, 4.183, 19.24], [9.619, 8.313, 21.623], [1.65, 8.314, 21.828], [9.082, 4.394, 16.022], [9.668, 3.064, 23.582], [7.228, 10.063, 23.632], [7.228, 6.558, 23.637], [4.294, 10.218, 17.502], [5.785, 10.062, 22.11], [1.904, 6.486, 17.837], [4.131, 6.756, 14.711], [1.978, 3.062, 23.643], [8.202, 5.948, 17.267], [9.94, 1.161, 19.412], [0.197, 9.221, 17.403], [1.979, 10.062, 23.642], [8.318, 10.667, 18.888], [3.123, 8.312, 23.219], [6.9, 1.312, 21.816], [4.37, 4.819, 21.632], [1.65, 1.312, 21.829], [5.526, 8.716, 17.722], [0.538, 3.061, 22.111], [5.415, 2.996, 19.981], [2.54, 5.89, 15.978], [5.499, 6.612, 19.796], [9.67, 10.058, 23.582], [8.374, 8.308, 23.209], [8.322, 4.65, 19.914], [7.227, 3.059, 23.631], [6.688, 1.302, 19.34], [6.7, 8.26, 19.152], [0.537, 10.061, 22.111], [3.286, 8.582, 14.414], [6.9, 4.812, 21.817], [8.024, 8.061, 17.492], [9.83, 6.704, 16.108], [1.347, 4.057, 17.018], [6.897, 8.31, 21.824], [3.123, 4.812, 23.218], [9.669, 6.559, 23.579], [8.373, 4.809, 23.207], [0.759, 6.628, 20.01], [0.978, 2.902, 20.011], [4.42, 6.562, 23.594], [8.919, 8.669, 14.166], [1.977, 6.562, 23.638], [1.254, 8.361, 18.832], [3.542, 1.187, 18.762], [9.707, 4.801, 18.586], [4.422, 10.064, 23.588], [5.783, 6.559, 22.115], [3.952, 10.162, 15.56], [2.372, 10.681, 11.544], [3.628, 4.251, 14.716], [6.203, 5.664, 12.917], [2.412, 1.841, 16.219], [8.474, 7.146, 12.233], [8.967, 5.612, 13.772], [3.775, 1.862, 14.443], [6.07, 1.303, 17.498], [7.87, 3.697, 12.67], [7.96, 2.389, 16.35], [2.42, 4.943, 12.57], [0.575, 10.09, 19.978], [5.426, 5.184, 14.992], [6.863, 6.142, 15.901], [1.013, 5.244, 14.636], [-0.486, 3.054, 12.909], [9.309, 8.713, 16.161], [9.766, 0.547, 13.335], [8.299, 2.606, 19.671], [6.49, 3.356, 14.884]]}, "notes_on_the_results": {"known_limit": "Where our DFT code holds a lanthanide's 4f shell in the core, it uses pslibrary's PAW files with an added f projector. That projector was set by agreement with VASP, so a repeat in VASP isn't wholly independent. "}, "run_times": ["melt and quench of 2 cells with the learned potential PET-MAD, 64 runs (165 atoms): 2,199 to 6,314 s each on 4 vCPUs (AMD EPYC, Intel Xeon).", "r²SCAN relaxation in our DFT code, 126 runs (165 atoms): 157 to 1,215 s each on 16 vCPUs (AMD EPYC, Intel Xeon).", "HSE06 single point in our DFT code, 4 runs (165 atoms): 413 to 1,012 s each on 16 vCPUs (AMD EPYC, Intel Xeon)."]}